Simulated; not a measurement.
{"formula": "Ca3La2Y2", "space_group": "Cmmm", "property": "relaxed structure and formation energy", "method": {"name": "r²SCAN", "program": "dft", "known_error": "On alloys and other crystals with few anions or none in our tests, it missed measured formation enthalpies by 0.05 eV per atom and volumes by 1.5% on average. Its competing phases and elements may have used any of our builds. Put on one zero, their energies agreed within 0.13 meV per atom in nine of ten, but about one magnetic run in fifty ended in another state."}, "notes": ["A learned potential took the relaxation's first steps, and DFT finished it. No distortion of lower symmetry was looked for, except any that an order of spins or orbitals brings, so the crystal may be unstable against one.", "The hull is built from a list of measured and predicted phases of these elements, in the same method. Most of those were relaxed by a learned potential and then loosely by DFT, which in a few left the potential's cell as it was.", "In our tests the cohesive energies of 22 transition metals missed by 0.4 eV per atom on average, and a compound carries its elements' errors in proportion.", "The states at the Fermi level are averaged over about 0.1 eV.", "A label such as Ca1 counts that element's sites, in the structure's order.", "The formation energy is relative to fcc Ca, double hcp La and hcp Y (ferromagnetic in r²SCAN, unlike the real metal; the moments lower that metal by about 40 meV per Y atom).", "Our list of phases has no other structure of this formula, so none was compared."], "caution": "Some of these results are doubtful; see the notes after them.", "values": {"formation_energy_eV_per_atom": 0.063, "energy_above_hull_meV_per_atom": 63, "cohesive_energy_eV_per_atom": 3.13, "band_gap_eV": 0.0, "states_at_fermi_level_per_eV_per_atom": 1.27, "unenhanced_sommerfeld_coefficient_mJ_per_K2_per_mol_of_atoms": 3.0, "density_g_per_cm3": 3.52, "volume_Å3_per_atom": 38.77, "magnetic_order": "ferrimagnetic", "kind_of_order_is_decided_in_this_method": false, "net_moment_μB_per_formula_unit": 0.26, "dimensions_of_bonding": 3, "is_polar": false, "nearest_neighbours_Å": {"La–La": 3.29, "Ca–La": 3.59, "Ca–Ca": 3.7, "Y–Y": 3.7}, "neighbours": {"Ca1": "10 Ca (2 at 3.70 and 8 at 3.96 Å) and 2 Y at 3.86 Å [cuboctahedron]", "Ca2": "1 La at 3.59 Å, 7 Ca (2 at 3.70, 1 at 3.94 and 4 at 3.96 Å) and 4 Y at 3.92 Å [cuboctahedron]", "La": "4 La (2 at 3.29 and 2 at 3.70 Å), 1 Ca at 3.59 Å and 6 Y (2 at 3.75 and 4 at 3.83 Å)", "Y": "2 Y at 3.70 Å, 6 La (2 at 3.75 and 4 at 3.83 Å) and 5 Ca (1 at 3.86 and 4 at 3.92 Å)"}, "lowest_mixture_of_other_formulas": [{"formula": "Ca", "share_of_atoms": 0.429}, {"formula": "La", "share_of_atoms": 0.286}, {"formula": "Y", "share_of_atoms": 0.286}], "energy_above_that_mixture_meV_per_atom": 63}, "structure": {"cell": {"a": 5.776, "b": 25.386, "c": 3.702}, "sites": [["Ca", "2a", 0, 0, 0], ["Ca", "4j", 0, 0.4223, 0.5], ["La", "4j", 0, 0.2809, 0.5], ["Y", "4i", 0, 0.1522, 0]], "relaxed_in": "r²SCAN", "before_relaxation": {"source": "a calculated one from the Alexandria database", "space_group": "Cmmm", "cell": {"a": 5.748, "b": 25.157, "c": 3.666}, "sites": [["Ca", "2a", 0, 0, 0], ["Ca", "4j", 0, 0.4229, 0.5], ["La", "4j", 0, 0.2789, 0.5], ["Y", "4i", 0, 0.1523, 0]]}}, "notes_on_the_results": {"notes": ["The magnetic order is undecided, since a rougher run with opposed spins, which are slight within the atomic spheres, ended near or below parallel spins and wasn't followed up. DFT often gives a metal weak moments that the real one lacks, so this one's may not be real.", "In its magnetic order, a distortion shifts atoms by up to 0.03 Å, which is averaged out in the structure that is given."]}, "run_times": {"relaxation_and_ground_state": ["The learned potential PET-MAD, first guess at the structure, which DFT may not use (7 atoms): 14 s on 4 vCPUs (AMD EPYC).", "r²SCAN single point, 6 runs (7 atoms): from 6 s (160 k-points, light settings) to 40 s (30 k-points, spin-polarised) on 4 vCPUs, summing to 2.3 min.", "r²SCAN single point, 13 runs (spin-polarised): from 10 s (14 atoms, 80 k-points, light settings) to 2.0 min (14 atoms, 189 k-points) on 16 vCPUs, summing to 8.4 min.", "r²SCAN relaxation, 9 runs (spin-polarised): from 25 s (7 atoms, 140 k-points, 8 steps) to 23 min (28 atoms, 100 k-points, 5 steps) on 16 vCPUs, summing to 56 min.", "r²SCAN single point with band energies (14 atoms, 189 k-points, bands at 152 k-points, spin-polarised): 2.7 min on 16 vCPUs (AMD EPYC).", "Together these used 18 vCPU-hours."]}}